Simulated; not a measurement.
{"formula": "CaV2O6", "space_group": "C2/m", "property": "relaxed structure and formation energy", "method": {"name": "r²SCAN", "program": "dft", "known_error": "On oxides and halides in our tests, it missed measured formation enthalpies by 0.07 eV per atom and volumes by 1% on average. Its competing phases and elements may have used any of our builds. Put on one zero, their energies agreed within 0.13 meV per atom in nine of ten, but about one magnetic run in fifty ended in another state."}, "notes": ["A learned potential took the relaxation's first steps, and DFT finished it. No distortion of lower symmetry was looked for, except any that an order of spins or orbitals brings, so the crystal may be unstable against one.", "The hull is built from a list of measured and predicted phases of these elements, in the same method. Most of those were relaxed by a learned potential and then loosely by DFT, which in a few left the potential's cell as it was.", "In our tests the cohesive energies of 22 transition metals missed by 0.4 eV per atom on average, and a compound carries its elements' errors in proportion.", "A label such as O1 counts that element's sites, in the structure's order.", "A crystal with this formula and space group has been made, but this one began from another, predicted structure, and needn't have the same arrangement of atoms.", "The formation energy is relative to fcc Ca, bcc V and O₂ molecules.", "The relaxed crystal is itself among the listed phases, one from the Materials Project.", "In our tests on thirteen oxides of pentavalent V, the gap in r²SCAN was from 13% narrower than the measured one to 30% wider, and more often wider."], "values": {"formation_energy_eV_per_atom": -2.817, "energy_above_hull_meV_per_atom": 0, "cohesive_energy_eV_per_atom": 5.98, "band_gap_eV": 3.2, "gap_is_direct": false, "least_direct_gap_eV": 3.23, "density_g_per_cm3": 3.1, "volume_Å3_per_atom": 14.16, "magnetic_order": "none", "dimensions_of_bonding": 3, "is_polar": false, "nearest_neighbours_Å": {"V–O": 1.62, "Ca–O": 2.33}, "neighbours": {"Ca": "6 O (2 at 2.33 and 4 at 2.35 Å) [CaO₆ octahedron, angles 79 to 101°]", "V": "5 O (2 at 1.62 to 1.68 and 3 at 1.90 to 1.99 Å, the nearest two 109° apart)", "O1": "1 V at 1.62 Å and 1 Ca at 2.33 Å", "O2": "3 V (2 at 1.90 and 1 at 1.99 Å)", "O3": "1 V at 1.68 Å and 2 Ca at 2.35 Å"}, "shortest_distances_of_other_pairs_Å": {"V–V": 3.11, "Ca–V": 3.61, "Ca–Ca": 3.64}, "lowest_mixture_of_other_formulas": [{"formula": "Ca2V2O7", "space_group": "P-1", "share_of_atoms": 0.611, "formation_energy_eV_per_atom": -3.016, "structure_is_from": "the Materials Project"}, {"formula": "V2O5", "space_group": "P4/n", "share_of_atoms": 0.389, "formation_energy_eV_per_atom": -2.478, "structure_is_from": "our own calculations"}], "energy_above_that_mixture_meV_per_atom": -11}, "measured": ["The measured enthalpy of formation is −2.682 eV per atom, at room temperature, taken here to be of the form with space group C2/m (quoted by Friedrich et al., arXiv:1811.08952, 2018).", "The measured bulk modulus is 49.1 GPa, at room temperature, by x-ray diffraction under pressure, on a powder (Giri et al., arXiv:2610.01290, 2026).", "A measured enthalpy of formation is usually for about 298 K, and from the elements in their standard states. It includes zero-point motion and the heat that the compound and its elements take up from 0 K, which a calculated formation energy leaves out.", "Measured: formation enthalpy -2330 kJ/mol (298 K).", "Measured: formation enthalpy -2329.3 kJ/mol (single crystal, 298 K)."], "structure": {"cell": {"a": 10.111, "b": 3.636, "c": 7.131, "beta": 103.51}, "sites": [["Ca", "2a", 0, 0, 0], ["V", "4i", 0.2362, 0, 0.6712], ["O", "4i", 0.0901, 0, 0.7282], ["O", "4i", 0.246, 0, 0.3964], ["O", "4i", 0.36, 0, 0.874]], "relaxed_in": "r²SCAN", "before_relaxation": {"source": "a calculated one from the Alexandria database", "space_group": "C2/m", "cell": {"a": 10.745, "b": 3.692, "c": 7.267, "beta": 101.4}, "sites": [["Ca", "2a", 0, 0, 0], ["V", "4i", 0.2498, 0, 0.6756], ["O", "4i", 0.1173, 0, 0.7599], ["O", "4i", 0.2379, 0, 0.3959], ["O", "4i", 0.3776, 0, 0.8586]]}}, "notes_on_the_results": {"notes": ["Through its 6 O, Ca shares edges with 2 Ca, and corners with 6 V. Through its 5 O, V shares edges with 2 V, and corners with 3 Ca and 2 V (V–O–V 146°).", "The V₂O₅ in the mixture lies 12 meV per atom below a measured form, which is in space group Pmmn (COD 2020756).", "Another structure of this formula, one from our own calculations in space group C2/m too but 13% smaller in volume, lies 7 meV per atom above the crystal.", "No moments survive from a start with parallel spins.", "The band gap is indirect, from the zone-boundary point k = (1, 0, 0) to the zone-boundary point k = (0.5, 0.5, 0). The least direct gap lies at the zone-boundary point k = (1, 0, 0). Here k is in the reciprocal axes of the conventional cell."]}, "run_times": {"relaxation_and_ground_state": ["The learned potential PET-OMat, first guess at the structure, which DFT may not use (9 atoms): 6 s on 4 vCPUs (Intel Xeon).", "r²SCAN single point, 2 runs (9 atoms): 8 s (80 k-points, spin-polarised) and 8 s (300 k-points) on 4 vCPUs (AMD EPYC).", "r²SCAN relaxation, 2 runs (9 atoms): 8 s (100 k-points, 2 steps) and 16 s (80 k-points, 9 steps) on 4 vCPUs (AMD EPYC).", "r²SCAN single point with band energies, 2 runs (9 atoms, 100 k-points): 5 s (bands at 13 k-points) and 12 s (bands at 154 k-points) on 4 vCPUs.", "Together these used 4.2 vCPU-minutes."]}}